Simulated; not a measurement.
{"formula": "CsHg", "space_group": "P-1", "property": "surface energy and work function", "of": {"face": "(0 0 1)", "termination": "Hg, with Cs at 0.59 Å beneath it as cut"}, "method": {"name": "r²SCAN on a slab", "program": "dft", "known_error": "In our r²SCAN tests, work functions were 0.2 eV too low on average and up to 0.7 (37 faces of 16 crystals), and five elements' mean surface energies within 21% of measurement; compounds' are untested."}, "notes": ["The surface stress is rough: in our test on one face of a metal, it went from 0.8 to 1.9 N/m with the mesh and the thickness.", "The cut breaks 14.4 Cs–Hg (3.88 to 4.04 Å), 5.4 Cs–Cs (4.66 to 4.86 Å) and 3.6 Hg–Hg (3.03 Å) bonds per nm², for the two new faces together.", "The slab is bare and stoichiometric. A learned potential (PET-OMat) chose its cut and starting positions, from which r²SCAN relaxed it. A reconstruction may have been missed, and no other thickness was tried.", "The values leave out spin–orbit coupling."], "caution": "Some of these results are doubtful; see the notes after them.", "structure": {"cell": {"a": 7.294, "b": 7.6, "c": 7.683, "alpha": 107.99, "beta": 103.9, "gamma": 91.89}, "sites": [["Cs", "2i", 0.1894, 0.2862, 0.1375], ["Cs", "2i", 0.2573, 0.8401, 0.5538], ["Hg", "2i", 0.3128, 0.3953, 0.7139], ["Hg", "2i", 0.3632, 0.743, 0.0545]], "relaxed_in": "r²SCAN", "starting_structure": "a calculated one from the Materials Project", "slab": {"atoms": 16, "thickness_A": 14.1, "surface_cell": {"a": 7.29, "b": 7.6, "gamma": 91.9}}}, "values": {"surface_energy_J_per_m2": 0.26, "work_function_eV": 2.11, "tensile_surface_stress_averaged_over_directions_N_per_m": 0.1, "outer_atoms_move_out_from_slab_middle_A": {"Hg": -0.31}}, "ground_state": {"method": "r²SCAN", "program": "dft", "energy_above_hull_meV_per_atom": 0, "magnetic_order": "none"}, "notes_on_the_results": {"notes": ["The atoms of so soft a crystal can stay where the learned potential left them, with forces under the limit, so the outer atoms' moves are unsure.", "Another cut of this face, which the learned potential puts about as low or lower, wasn't calculated to the end or failed a check."]}, "run_times": {"this_property": ["The learned potential PET-OMat, first guess at the structure, which DFT may not use (8 atoms): 10 s on 4 vCPUs (AMD EPYC).", "The learned potential PET-OMat, screening and relaxations of candidate slabs, 3 runs (at most 112 atoms): from 36 s (1 face) to 2.4 min (15 faces) on 16 vCPUs (Intel Xeon), summing to 3.6 min.", "r²SCAN relaxation in a fixed cell, 6 runs (16 atoms, 25 k-points, cell with vacuum): from 33 s (5 steps) to 58 s (9 steps) on 16 vCPUs (AMD EPYC), summing to 4.0 min.", "r²SCAN single point, 9 runs: from 33 s to 45 s (both of those: 16 atoms, 64 k-points, cell with vacuum) on 16 vCPUs (AMD EPYC), summing to 5.9 min.", "Together these used 3.6 vCPU-hours.", "These runs were for 6 cuts of its faces together."]}}